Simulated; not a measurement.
{"formula": "PuCuAsO", "space_group": "P4/nmm", "property": "magnetic ground state among collinear orders", "method": {"name": "r²SCAN", "program": "dft", "known_error": "On compounds of Ce, Yb and the actinides in our tests, it told rightly whether a magnet has a net moment or is an antiferromagnet in 29 of 41, and gave moments to 30 of 43 that have no magnetic order."}, "notes": ["The moments are spins alone, and a site's is that within a sphere whose radius is about 0.4 of its atom's shortest bond.", "The values with spin–orbit coupling rest on a further run, with no atom moved and the spins started along c. All the others leave it out. A small change in an actinide's spin doesn't show that the coupling matters little.", "The polarisation is averaged over about 0.1 eV.", "A partly filled 5f shell has several states in r²SCAN, and a calculation can end in one that is up to 0.1 eV per atom above the lowest, with another gap and another ranking of the magnetic orders. In our tests, r²SCAN's volumes for metals with moments on plutonium ran from 6% too small to 10% too large.", "The moments on plutonium are the spins alone, without the orbital moment, which opposes the spin and is usually as large or larger. The real moments on plutonium, and their order, may be quite different, and in many such metals they vanish. With five 5f electrons plutonium's real moment is about 1 μB at most, and with six it is zero, so a larger spin here doesn't mean a larger real moment.", "DFT can miss strong correlation in the 5f bands of plutonium, so the real states at the Fermi level may be quite different.", "r²SCAN can give a metal moments that are too large, or that the real one lacks, and can choose the wrong order."], "caution": "Some of these results are doubtful; see the notes after them.", "structure": {"origin_choice": 2, "cell": {"a": 3.886, "c": 8.464}, "sites": [["Pu", "2c", 0.25, 0.25, 0.3514], ["Cu", "2a", 0.75, 0.25, 0], ["As", "2c", 0.25, 0.25, 0.8248], ["O", "2b", 0.75, 0.25, 0.5]], "relaxed_in": "r²SCAN", "starting_structure": "a calculated one from the Alexandria database"}, "values": {"magnetic_order": "ferromagnetic", "kind_of_order_is_decided_in_this_method": false, "net_moment_μB_per_formula_unit": 4.32, "magnetisation_T": 0.79, "site_moments_μB": {"Pu": 4.04, "Cu": -0.08, "As": -0.1, "O": -0.06}, "spin_polarisation_at_fermi_level_percent": 74, "with_spin_orbit": {"sizes_of_spin_moments_μB": {"Pu": 3.85}, "net_spin_moment_μB_per_formula_unit": 4.19}, "without_it_on_the_same_k_points": {"sizes_of_spin_moments_μB": {"Pu": 4.05}, "net_spin_moment_μB_per_formula_unit": 4.37}, "list_of_orders_from_another_structure_or_filling": [{"order": "spins opposed in half of the Pu–Pu pairs at 3.72 Å, half at 3.90 Å and half at 6.55 Å", "energy_meV_per_magnetic_atom": -88}, {"order": "spins opposed in none of the Pu–Pu pairs at 3.72 Å, none at 3.90 Å and all at 6.55 Å", "energy_meV_per_magnetic_atom": -4.3}, {"order": "parallel spins", "energy_meV_per_magnetic_atom": 0}, {"order": "spins opposed in all of the Pu–Pu pairs at 3.72 Å, none at 3.90 Å and all at 6.55 Å", "energy_meV_per_magnetic_atom": 46}]}, "ground_state": {"method": "r²SCAN", "program": "dft", "energy_above_hull_meV_per_atom": 0}, "notes_on_the_results": {"notes": ["By their coarse meshes of k-points, the list's energies can be several meV off.", "The magnetic order is undecided, since the lowest states are too close to rank with confidence. One of them has opposed spins and no net moment, and the values are for another.", "This is the lowest state found from six collinear starts. The list's distances and energies, per Pu, are from rougher runs with fewer k-points, on the structure to which parallel spins first relaxed. With the two compared states relaxed and with the full k-points, the best other state (spins opposed in all of the pairs at 3.72 Å, none at 3.90 Å and all at 6.55 Å) lies 0.3 meV per Pu higher. The list leaves out further states, from +58 up.", "Parallel spins gain 120 meV per Pu by a distortion that changes the crystal's symmetry, to which an opposed order led, and the comparison allows for that. Much of that gain may come from another filling of the f orbitals, and not from the atoms' moves.", "A distortion to a lower symmetry shifts atoms by up to 0.03 Å, which is averaged out in the structure that is given. Before that averaging, Pu has 4 O (3 at 2.31 and 1 at 2.33 Å).", "The list is from before parallel spins gained 120 meV per Pu, so its differences hold much of that gain, and aren't couplings of the spins."]}}